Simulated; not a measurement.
{"series": "Core levels of the products of the adsorption of SiH4 on bare Al₂O₃", "what_changes": "its form and face", "about": "These values are gathered from the members' own records, and the series may have further members that aren't given here. A pair of members is compared in the methods that have both. The methods disagree on it if two put it in opposite orders, each by more than any stated margin, and it's otherwise too close to tell if one is within that margin. Signs are counted likewise. A percentage is null where the mean size is within the margin. Agreement between methods doesn't show that they're right.", "quantities": [{"quantity": "Si 2p3/2 binding energy from the clean face's vacuum level, in eV", "methods_and_checks": ["Plane-wave PAW DFT in VASP 6.6.1, as the difference of total energies with and without a core hole, corrected on a surface for the hole's periodic images. Each functional takes the same structure, which r²SCAN+rVV10 in our DFT code relaxed, mostly from a learned potential's proposal. Each element's binding energies are tied to one measured line, so the functionals' agreement on their size shows little, and it's their changes between members that test them. The runs have a frozen core, and on our test molecules r²SCAN's 2p shifts of Al, Si, P and S were on average 6 to 7% larger than all-electron PySCF's, by up to 0.6 eV, and some metals' were off by as large a share or more. A small shift whose initial- and final-state parts nearly cancel can be off by a larger one. A member with unlike atoms of an element gives the sort that its note names. Unless the quantity names an element, that atom can be of another element from one member to the next, as the one that binds comes first. Outside metals each face has its own zero, its vacuum level, so a change of binding energy between faces includes that of their potentials, and spectra wouldn't show it as it stands. Members can differ in their site and coverage, and their own records have the known errors."], "members": [{"member": "bare α-Al₂O₃(0001)", "note": "2p3/2 of Si in SiH3, bonded to 3 H, and to O of the surface; its sort is unchecked against measurements", "r²SCAN": 107.08, "HSE06": 107.13, "PBEsol": 106.96}, {"member": "bare amorphous Al₂O₃", "note": "2p3/2 of Si in SiH3, bonded to 3 H, and to O of the surface; its sort is unchecked against measurements", "r²SCAN": 107.36, "HSE06": 107.39, "PBEsol": 107.24}], "agreement": {"margin": 0.1, "all methods": {"on_each_member's_sign": {"agree": 2, "disagree": 0}, "on_each_pair's_order": {"agree": 1, "disagree": 0}}, "HSE06 against r²SCAN": {"on_each_member's_sign": {"agree": 2, "disagree": 0}, "on_each_pair's_order": {"agree": 1, "disagree": 0}, "mean_difference": 0.04, "mean_absolute_difference_as_percent_of_the_mean_size": 0.0, "mean_absolute_difference_in_changes_between_members_as_percent_of_their_mean_size": 7.1}, "PBEsol against r²SCAN": {"on_each_member's_sign": {"agree": 2, "disagree": 0}, "on_each_pair's_order": {"agree": 1, "disagree": 0}, "mean_difference": -0.12, "mean_absolute_difference_as_percent_of_the_mean_size": 0.1, "mean_absolute_difference_in_changes_between_members_as_percent_of_their_mean_size": 0.0}}}, {"quantity": "shift from free SiH4's Si bonded to 4 H, in eV", "methods_and_checks": ["Plane-wave PAW DFT in VASP 6.6.1, as the difference of total energies with and without a core hole, corrected on a surface for the hole's periodic images. Each functional takes the same structure, which r²SCAN+rVV10 in our DFT code relaxed, mostly from a learned potential's proposal. Each element's binding energies are tied to one measured line, so the functionals' agreement on their size shows little, and it's their changes between members that test them. The runs have a frozen core, and on our test molecules r²SCAN's 2p shifts of Al, Si, P and S were on average 6 to 7% larger than all-electron PySCF's, by up to 0.6 eV, and some metals' were off by as large a share or more. A small shift whose initial- and final-state parts nearly cancel can be off by a larger one. A member with unlike atoms of an element gives the sort that its note names. Unless the quantity names an element, that atom can be of another element from one member to the next, as the one that binds comes first. Outside metals each face has its own zero, its vacuum level, so a change of binding energy between faces includes that of their potentials, and spectra wouldn't show it as it stands. Members can differ in their site and coverage, and their own records have the known errors."], "members": [{"member": "bare α-Al₂O₃(0001)", "note": "2p3/2 of Si in SiH3, bonded to 3 H, and to O of the surface; counted from free SiH4's Si bonded to 4 H; its sort is unchecked against measurements", "r²SCAN": -0.02, "HSE06": 0.03, "PBEsol": -0.14}, {"member": "bare amorphous Al₂O₃", "note": "2p3/2 of Si in SiH3, bonded to 3 H, and to O of the surface; counted from free SiH4's Si bonded to 4 H; its sort is unchecked against measurements", "r²SCAN": 0.26, "HSE06": 0.29, "PBEsol": 0.14}], "agreement": {"margin": 0.1, "all methods": {"on_each_member's_sign": {"agree": 1, "disagree": 0, "too_close_to_tell": 1}, "on_each_pair's_order": {"agree": 1, "disagree": 0}}, "HSE06 against r²SCAN": {"on_each_member's_sign": {"agree": 1, "disagree": 0, "too_close_to_tell": 1}, "on_each_pair's_order": {"agree": 1, "disagree": 0}, "mean_difference": 0.04, "mean_absolute_difference_as_percent_of_the_mean_size": 28.6, "mean_absolute_difference_in_changes_between_members_as_percent_of_their_mean_size": 7.1}, "PBEsol against r²SCAN": {"on_each_member's_sign": {"agree": 1, "disagree": 0, "too_close_to_tell": 1}, "on_each_pair's_order": {"agree": 1, "disagree": 0}, "mean_difference": -0.12, "mean_absolute_difference_as_percent_of_the_mean_size": 85.7, "mean_absolute_difference_in_changes_between_members_as_percent_of_their_mean_size": 0.0}}}, {"quantity": "shift from the substrate's own line, of a surface atom that the species has changed, in eV", "methods_and_checks": ["Plane-wave PAW DFT in VASP 6.6.1, as the difference of total energies with and without a core hole, corrected on a surface for the hole's periodic images. Each functional takes the same structure, which r²SCAN+rVV10 in our DFT code relaxed, mostly from a learned potential's proposal. Each element's binding energies are tied to one measured line, so the functionals' agreement on their size shows little, and it's their changes between members that test them. The runs have a frozen core, and on our test molecules r²SCAN's 2p shifts of Al, Si, P and S were on average 6 to 7% larger than all-electron PySCF's, by up to 0.6 eV, and some metals' were off by as large a share or more. A small shift whose initial- and final-state parts nearly cancel can be off by a larger one. A member with unlike atoms of an element gives the sort that its note names. Unless the quantity names an element, that atom can be of another element from one member to the next, as the one that binds comes first. Outside metals each face has its own zero, its vacuum level, so a change of binding energy between faces includes that of their potentials, and spectra wouldn't show it as it stands. Members can differ in their site and coverage, and their own records have the known errors."], "members": [{"member": "bare α-Al₂O₃(0001)", "note": "1s of surface O bonded to 2 Al, and to Si of the species; its sort is unchecked against measurements", "r²SCAN": 1.9, "HSE06": 1.91, "PBEsol": 1.82}, {"member": "bare amorphous Al₂O₃", "note": "1s of surface O bonded to 2 Al, and to Si of the species; its sort is unchecked against measurements", "r²SCAN": 1.11, "HSE06": 1.09, "PBEsol": 1.1}], "agreement": {"margin": 0.1, "all methods": {"on_each_member's_sign": {"agree": 2, "disagree": 0}, "on_each_pair's_order": {"agree": 1, "disagree": 0}}, "HSE06 against r²SCAN": {"on_each_member's_sign": {"agree": 2, "disagree": 0}, "on_each_pair's_order": {"agree": 1, "disagree": 0}, "mean_difference": -0.005, "mean_absolute_difference_as_percent_of_the_mean_size": 1.0, "mean_absolute_difference_in_changes_between_members_as_percent_of_their_mean_size": 3.8}, "PBEsol against r²SCAN": {"on_each_member's_sign": {"agree": 2, "disagree": 0}, "on_each_pair's_order": {"agree": 1, "disagree": 0}, "mean_difference": -0.045, "mean_absolute_difference_as_percent_of_the_mean_size": 3.0, "mean_absolute_difference_in_changes_between_members_as_percent_of_their_mean_size": 8.9}}}]}